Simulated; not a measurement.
{"formula": "CoPd4Pt4", "space_group": "I4/mmm", "property": "Bader charges", "method": {"name": "r²SCAN, with Bader's analysis of the density", "program": "our DFT code", "known_error": "In our tests on over 100 crystals, our DFT code's and VASP's mean charges of an element differed by 0.01 e in the median, and by about 0.3 e at most, in perchlorates, where our DFT code's match a calculation with all the electrons."}, "notes": ["A Bader charge is not an oxidation state: in a salt it's usually smaller, and in an alloy it also counts how the atoms share the space.", "Our own script averages the atoms' charges, and gives any maximum of the density on a bond between two like atoms of a non-metal or metalloid to those atoms.", "Electrons between the atoms, as in an electride, count as an atom's unless the density has a maximum there.", "The values leave out spin–orbit coupling.", "The remaining notes are on the crystal's structure and ground state.", "r²SCAN puts the magnetic metals Cr, Fe and Co too low in energy beside many of their compounds, so one that has been made can seem unstable, most of all where that element is among its competing phases.", "r²SCAN can give a metal moments that are too large, or that the real one lacks, and can choose the wrong order."], "values": {"mean_charges_e": {"Co": 0.75, "Pd": 0.04, "Pt": -0.23}, "mean_basin_volumes_Å3": {"Co": 10.0, "Pd": 14.4, "Pt": 16.4}}, "structure": {"cell": {"a": 8.252, "c": 3.911}, "sites": [["Co", "2a", 0, 0, 0], ["Pd", "8i", 0.3291, 0, 0], ["Pt", "8h", 0.337, 0.337, 0]], "relaxed_in": "r²SCAN", "starting_structure": "a calculated one from the Alexandria database"}, "ground_state": {"method": "r²SCAN", "program": "our DFT code", "energy_above_hull_meV_per_atom": 18, "magnetic_order": "ferromagnetic"}, "run_times": {"this_property": ["Our DFT code, r²SCAN single point with Bader charges (9 atoms, 648 k-points, spin-polarised): 2.2 min on 4 vCPUs (AMD EPYC)."]}}